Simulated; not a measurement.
{"formula": "Y4SnGeTe2", "space_group": "I-4m2", "property": "optical response and colour of a metal", "method": {"name": "r²SCAN+rVV10", "program": "dft", "known_error": "In our tests on 21 metals, its reflectance near 633 nm missed the measured one by 4 percentage points in the median, but by 19 to 28 in copper, TiN and AuAl₂, and in an earlier test by 38 in VN."}, "notes": ["The spectrum is that of independent particles, without local fields or spin–orbit coupling. The free electrons' damping isn't calculated, but taken as 0.1 eV. The transitions between bands are smeared by 0.1 eV, and their lifetimes, which would smooth peaks and dips, are left out.", "A reflectance is a flat surface's at normal incidence, and the colour is that of its mirror reflection in daylight. They and ε are means over polarisations. The film is free-standing and has that mean ε, and the sunlight is AM1.5G. The sphere is far smaller than the wavelength, and a value for a range is a mean over photon energy.", "The lowest plasmon is taken as the first energy at which ε₁ rises through zero with an ε₂ under 2, or under 5 if that zero is sharp. The strongest peak of energy loss can lie far higher. Over 8 eV ε₁ often grazes zero, so the plasmon can be many eV wide, and another zero could have counted. Its energy hasn't been tested against measurement."], "structure": {"cell": {"a": 6.098, "c": 12.277}, "sites": [["Y", "4e", 0, 0, 0.2454], ["Y", "4f", 0, 0.5, 0.0148], ["Sn", "2a", 0, 0, 0], ["Ge", "2c", 0, 0.5, 0.25], ["Te", "2b", 0, 0, 0.5], ["Te", "2d", 0, 0.5, 0.75]], "relaxed_in": "r²SCAN+rVV10", "starting_structure": "a calculated one from the Alexandria database"}, "values": {"unscreened_plasma_energy_of_free_electrons_eV": 1.72, "least_unscreened_plasma_energy_over_polarisations_eV": 1.64, "polarisation_of_plasmon_and_onset": "along c", "lowest_plasmon_eV": 15.07, "interband_onset_eV": null, "reflectance_percent": {"450 nm": 37, "550 nm": 38, "633 nm": 38, "650 nm": 38}, "permittivity_at_633_nm": {"ε1": 6.2, "ε2": 11}, "interband_ε2": {"0.5 eV": 15, "0.75 eV": 15, "1 eV": 16, "1.25 eV": 16, "1.5 eV": 14, "2 eV": 11, "3 eV": 10, "5 eV": 8.3}, "colour_CIELAB": {"L*": 68, "a*": 0, "b*": 0, "C*": 1}, "sunlight_absorbed_by_an_opaque_piece_percent": 59, "daylight_through_a_10_nm_film_percent": 38, "width_of_hyperbolic_range_eV": 0.0, "absorption_of_a_small_sphere_in_water_um2_per_um3": {"400 to 700 nm": 15, "700 to 1350 nm": 6.1}, "mean_interband_ε2_from_800_to_2500_nm": 15}, "ground_state": {"method": "r²SCAN+rVV10", "program": "dft", "energy_above_hull_meV_per_atom": 35, "magnetic_order": "none"}, "notes_on_the_results": {"notes": ["The free electrons' plasma energy is 1.72 eV (1.6 across c and 1.9 along c). The plasmon is given for light polarised along c, where the crystal conducts best. That polarisation's ε₁ first rises through zero at 0.42 eV, but with an ε₂ of 18 that is too damped to count as a plasmon. The lowest zero that is sharp, or has little loss, is the plasmon at 15.07 eV.", "For light polarised along c, the ε₂ of the transitions between bands is already over 1 at 0.3 eV, the lowest energy that is looked at, so no onset is given. A clear window, in which it stays under 1 just above the plasmon, is looked for only where the plasmon lies under 5 eV.", "The absorption of a small sphere of it in water has no strong, clear peak between 0.5 and 5 eV, but rises to 51 μm² per μm³ by 5 eV. The sphere's plasmon needs ε₁ near −3.5 and a small ε₂.", "From 5.27 eV to 5.59 eV, ε₁ is negative for one polarisation and positive for another, and that is the widest of several such stretches. But to count as hyperbolic it has to be larger in size than ε₂ in both, and no such range is 0.05 eV wide. Within that stretch it comes nearest at 5.30 eV, where ε is 0.17 + 7.5i across c and −0.19 + 7.9i along c."]}, "run_times": {"this_property": ["r²SCAN+rVV10 single point with independent-particle optics (8 atoms, 245 k-points, 136 bands, k·p interpolation between the k-points): 73 s on 4 vCPUs (AMD EPYC)."]}}